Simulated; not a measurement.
{"formula": "Fe3Al8", "space_group": "C2/c", "property": "surface energy and work function", "of": {"face": "(1 0 -1)", "termination": "2 Al, with Al at 0.19 Å beneath it as cut"}, "method": {"name": "r²SCAN on a slab", "program": "dft", "known_error": "In our r²SCAN tests on four faces of Fe and Ni, work functions were 0.25 to 1.0 eV too low, and Fe's mean surface energy matched measurement; other magnets' are untested."}, "notes": ["The slab was started in the crystal's magnetic order, and no other was tried at the face.", "The surface stress is rough: in our test on one face of a metal, it went from 0.8 to 1.9 N/m with the mesh and the thickness.", "The moments are sizes, for each element's outermost atoms, however deep those lie. Each is within a sphere whose radius is about 0.4 of its atom's shortest bond, so a change in that bond at the face changes the value by that alone.", "The cut breaks 40.8 Al–Al (2.59 to 3.00 Å) and 15.3 Fe–Al (2.61 to 2.67 Å) bonds per nm², for the two new faces together.", "The slab is bare and stoichiometric. A learned potential (PET-OMat) chose its cut and starting positions, from which r²SCAN relaxed it. A reconstruction may have been missed, and no other thickness was tried.", "The remaining notes are on the crystal's structure and ground state.", "r²SCAN puts the magnetic metals Cr, Fe and Co too low in energy beside many of their compounds, so one that has been made can seem unstable, most of all where that element is among its competing phases.", "r²SCAN can give a metal moments that are too large, or that the real one lacks, and can choose the wrong order."], "values": {"surface_energy_J_per_m2": 1.56, "work_function_eV": 3.46, "tensile_surface_stress_averaged_over_directions_N_per_m": -0.3, "outer_atoms_move_out_from_slab_middle_A": {"Al": -0.22}, "moment_within_spheres_of_topmost_atoms_μB": {"Fe": 1.23}, "their_moment_within_spheres_in_the_crystal_μB": {"Fe": 1.11}}, "structure": {"cell": {"a": 11.227, "b": 6.391, "c": 8.587, "beta": 104.7}, "sites": [["Fe", "4e", 0, 0.0783, 0.25], ["Fe", "8f", 0.1758, 0.4278, 0.4248], ["Al", "8f", 0.0602, 0.4268, 0.1384], ["Al", "8f", 0.0968, 0.1292, 0.5473], ["Al", "8f", 0.1292, 0.2146, 0.894], ["Al", "8f", 0.2234, 0.1148, 0.2805]], "relaxed_in": "r²SCAN", "starting_structure": "a calculated one from the Open Quantum Materials Database", "slab": {"atoms": 88, "thickness_A": 15.2, "surface_cell": {"a": 6.39, "b": 12.28, "gamma": 90.0}}}, "ground_state": {"method": "r²SCAN", "program": "dft", "energy_above_hull_meV_per_atom": 10, "magnetic_order": "antiferromagnetic"}, "notes_on_the_results": {"notes": ["The remaining notes are on the crystal's structure and ground state.", "Against the structure on which the magnetic orders were first compared, the lowest one's relaxation shifts atoms by up to 0.05 Å."]}, "run_times": {"this_property": ["The learned potential PET-OMat, first guess at the structure, which DFT may not use (44 atoms): 9 s on 4 vCPUs (AMD EPYC).", "The learned potential PET-OMat, screening and relaxations of candidate slabs, 4 runs: from 95 s (at most 96 atoms, 1 face) to 5.1 min (at most 200 atoms, 6 faces) on 16 vCPUs, summing to 12 min.", "r²SCAN relaxation in a fixed cell (88 atoms, 18 k-points, spin-polarised, cell with vacuum, 5 steps): 3.9 min on 16 vCPUs (AMD EPYC).", "r²SCAN single point (88 atoms, 45 k-points, spin-polarised, cell with vacuum): 10 s on one H100 GPU.", "r²SCAN single point (44 atoms, 405 k-points, spin-polarised): 2.1 min on 16 vCPUs (AMD EPYC).", "r²SCAN relaxation in a fixed cell, 2 runs (88 atoms, spin-polarised, cell with vacuum): 5.0 min (15 k-points, 7 steps) and 6.4 min (24 k-points, 5 steps) on 16 vCPUs (Intel Xeon).", "r²SCAN single point, 4 runs (spin-polarised): from 2.4 min (44 atoms, 360 k-points) to 7.2 min (88 atoms, 45 k-points, cell with vacuum) on 16 vCPUs (Intel Xeon), summing to 23 min.", "Together these used 14 vCPU-hours and 10 s of an H100.", "These runs were for 3 cuts of its faces together."]}}